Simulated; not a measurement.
{"formula": "TiV2Al", "space_group": "F-43m", "property": "magnetic ordering temperature, exchange couplings and magnons", "method": {"name": "r²SCAN linear response, with a classical Monte Carlo", "program": "The DFT code and UppASD 6.0.2"}, "notes": ["The spins are turned slightly, with all the electrons free to relax, and the energy is mapped on E = −Σ J e·e over pairs of unit vectors, so a positive J favours parallel spins.", "In a ferrimagnet the Curie–Weiss temperature describes only the susceptibility far above the transition, and says little about the transition itself.", "The Curie–Weiss temperature is much rougher than an ordering temperature, and can have the wrong sign where couplings compete.", "A coupling's neighbours are the number of such pairs that an atom of its first site has, on average.", "An element's sites are numbered as they come in the structure.", "The remaining notes are on the crystal's structure and ground state.", "r²SCAN can give a metal moments that are too large, or that the real one lacks, and can choose the wrong order.", "r²SCAN's large moments on V made several metals' volumes over 5% too large in our tests."], "values": {"curie_temperature_K": 1230, "mean_field_temperature_K": 1590, "curie_weiss_temperature_K": 235, "model_keeps_the_order": true, "magnon_bandwidth_meV": 688, "mean_spins_with_what_they_induce_μB": {"V1": 1.78, "V2": 1.67}, "chief_couplings": [{"pair": "V1–V2", "distance_Å": 2.7, "neighbours": 4, "spins": "opposed", "J_meV": -46.7}, {"pair": "V1–V2", "distance_Å": 5.17, "neighbours": 12, "spins": "opposed", "J_meV": 1.9}, {"pair": "V1–V2", "distance_Å": 6.8, "neighbours": 12, "spins": "opposed", "J_meV": -1.9}, {"pair": "V1–V2", "distance_Å": 8.11, "neighbours": 12, "spins": "opposed", "J_meV": 2.1}, {"pair": "V1–V2", "distance_Å": 8.11, "neighbours": 4, "spins": "opposed", "J_meV": 1.3}, {"pair": "V1–V1", "distance_Å": 4.41, "neighbours": 12, "spins": "parallel", "J_meV": 27.2}, {"pair": "V2–V2", "distance_Å": 4.41, "neighbours": 12, "spins": "parallel", "J_meV": 4.0}, {"pair": "V2–V2", "distance_Å": 6.24, "neighbours": 6, "spins": "parallel", "J_meV": 4.9}]}, "structure": {"cell": {"a": 6.24}, "sites": [["Ti", "4a", 0, 0, 0], ["V", "4b", 0.5, 0.5, 0.5], ["V", "4c", 0.25, 0.25, 0.25], ["Al", "4d", 0.75, 0.75, 0.75]], "relaxed_in": "r²SCAN", "starting_structure": "a calculated one from the Open Quantum Materials Database"}, "ground_state": {"method": "r²SCAN", "program": "dft", "energy_above_hull_meV_per_atom": 35, "magnetic_order": "ferrimagnetic"}, "notes_on_the_results": {"notes": ["In this calculation it is a metal. The moment on Ti (0.55 μB) counts as induced, and not as a spin. Induced moments are by Hirshfeld's partitioning.", "All of one atom's couplings add up to: V1 +489, V2 +256 meV. In such a sum each counts as positive where it favours this order. The model fades them out between 12 and 24 Å, and each sum is of the faded ones, though the chief couplings are given whole. In the model, parallel spins lie 159 meV per spin above this order, with the structure held.", "In the model this order is stable against every small turn, so no spiral, canting or other order lies lower.", "The magnons are from linear spin-wave theory without anisotropy, and the long waves' energy doesn't go as the square of their wavevector, so no stiffness is given for them. The higher magnons would be broadened by the electrons' spin flips.", "The response is on a k-mesh of 1,331 points, with a smearing of 0.1 eV.", "A metal's distant couplings converge slowly. In our test on 142 metals of up to 16 atoms, by the force theorem, a k-mesh 1.5 times as fine, with the couplings faded out by 36 Å, changed the mean-field temperature by a median 1%. It changed those stiffnesses and magnon speeds that we would give as values by a median 3%, and one in ten by over 14%, and it reversed the order's stability against small turns in 9 of the metals."]}, "run_times": {"this_property": ["r²SCAN single point (4 atoms, 6×6×6 k-mesh, spin-polarised, light settings): 10 s on 4 vCPUs (Intel Xeon).", "r²SCAN single point with exchange couplings (4 atoms, 11×11×11 k-mesh, spin-polarised): 9.3 min on 4 vCPUs (Intel Xeon).", "UppASD, classical Heisenberg Monte Carlo temperature scan with the model's ground state and spin waves (2 spins and 1,910 couplings per cell, supercells of some thousands of spins): 6.7 min on 4 vCPUs (AMD EPYC).", "Together these used 65 vCPU-minutes."]}}